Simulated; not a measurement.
{"formula": "Sr2Bi2O5", "space_group": "P2_1/m", "property": "point defect", "of": {"defect": "F on O's site", "site": ["O", "4f", 0.1865, 0.5106, 0.9276]}, "method": {"name": "r²SCAN supercell at one k-point, searched from several starting structures in PBEsol, corrected for its size, and set against HSE06's band edges", "program": "VASP 6.6.1, with our DFT code for the band edges and the permittivity, and pydefect 0.10.1 for the correction"}, "caution": "Some of these results are doubtful; see the notes after them.", "values": {"host_band_gap_eV": 3.21, "stable_charges": [1, 0, -1], "transition_levels": [{"charges": "+1/0", "above_valence_band_eV": 2.66, "below_conduction_band_eV": 0.56}, {"charges": "0/-1", "above_valence_band_eV": 2.81, "below_conduction_band_eV": 0.41}], "formation_energy_with_fermi_level_at_valence_band_top_eV": {"+1": -1.22, "0": 1.44, "-1": 4.24}, "formation_energy_with_fermi_level_in_mid_gap_eV": 0.39, "growth_for_these_energies": {"favours_the_defect": "most", "chemical_potentials_from_elements_at_0_K_eV": {"F": -4.4, "O": -2.27}, "in_equilibrium_with": ["elemental Bi", "solid SrBi₂O₄ from the Materials Project", "solid SrF₂ from the Materials Project"]}, "unpaired_electrons": {"+1": 0, "0": 1, "-1": 0}, "capture_of_a_carrier": {"charge_before": 0, "captures": "hole", "zero_phonon_line_eV": 2.66, "relaxation_energy_eV": 1.18, "mean_phonon_energy_meV": 33, "huang_rhys_factor": null, "classical_barrier_to_nonradiative_capture_eV": 0.46, "emission_peak_if_radiative_eV": 1.47, "emission_width_at_300_K_eV": 0.62}}, "structure": {"cell": {"a": 7.433, "b": 6.186, "c": 7.666, "beta": 104.49}, "sites": [["Sr", "2e", 0.1058, 0.25, 0.1495], ["Sr", "2e", 0.1325, 0.25, 0.6579], ["Bi", "2e", 0.617, 0.25, 0.0364], ["Bi", "2e", 0.6333, 0.25, 0.5256], ["O", "2e", 0.5162, 0.25, 0.7518], ["O", "4f", 0.1719, 0.5106, 0.4091], ["O", "4f", 0.1865, 0.5106, 0.9276]], "relaxed_in": "r²SCAN", "starting_structure": "a calculated one from the Materials Project"}, "ground_state": {"method": "r²SCAN", "program": "our DFT code", "energy_above_hull_meV_per_atom": 0, "magnetic_order": "none"}, "notes_on_the_results": {"notes": ["Charges from +1 to −1 were calculated, in a supercell of 54 atoms whose images lie 9.7 Å apart. There, at one mean-value k-point, away from Γ, VASP relaxed 14 defect structures with PBEsol, and then, with r²SCAN, the best at each charge that the defect held. A relaxation stops, often at its first step in the second functional, once it is predicted to gain under 4 meV more in the first or 8 meV in the second, and that gain is counted. One that runs out of steps may have up to 50 meV left. The size correction (after Kumagai and Oba) uses a static permittivity of 8.6 to 10.5 by axis. Of three sites it is on the one that is lowest at a charge of +1, by 0.25 and 0.83 eV in PBEsol. Its other charges were started only there, and on another site its levels may differ.", "Aligned by the mean electrostatic potential, HSE06's valence-band top lies 0.42 eV below r²SCAN's, and its conduction-band bottom 0.13 eV above r²SCAN's, whose gap is 2.66 eV with the supercell's settings. These values leave out spin–orbit coupling, which narrows the ground state's gap by 0.06 eV. Unless it is said below, a deep level stays put while those edges move, so its depth changes by that edge's shift.", "At a charge of +1, it has 1 Bi at 2.47 Å and 3 Sr at 2.49 to 2.59 Å, where O had 1 Bi at 2.05 Å and 3 Sr at 2.52 to 2.57 Å, and one O atom has moved 0.8 Å towards the defect's site. At a charge of 0, with one unpaired electron and 54% of the atoms' spin on one Bi, it has 3 Sr at 2.46 to 2.49 Å, 1 Bi at 2.56 Å and 2 O at 2.99 Å, where O had 1 Bi at 2.05 Å, 3 Sr at 2.52 to 2.57 Å and 1 O at 2.96 Å, and lies 0.3 Å off the site. At a charge of −1, it has 3 Sr at 2.42 Å and 1 Bi at 2.79 Å, where O had 1 Bi at 2.05 Å and 3 Sr at 2.52 to 2.57 Å, and lies 0.5 Å off the site.", "At a charge of 0 the defect can capture a hole from the valence-band top, which frees 2.66 eV. The atoms then move, by 10.3 amu^½ Å in mass-weighted distance, and give 1.18 eV to phonons, so the emission peaks at 1.47 eV. Of that relaxation, 0.25 eV is the correction for the cell's size, mostly for the ions' polarisation beyond it. The motion and its forces are only those within the cell. By the forces that set off that motion, the phonons' mean energy is 33 meV, and so the Huang–Rhys factor is 36. That makes the band 0.47 eV wide at half its height in the cold, and 0.62 eV at 300 K. The two states' parabolas cross 0.46 eV up, which is the classical barrier to capture without light. Any error in HSE06's gap passes into these energies. Stiff modes rule the phonons' mean energy, and far softer ones the atoms' motion, so that Huang–Rhys factor can't be trusted. In our tests in GaN, this method's emission peaks were 0.15 to 0.9 eV too low.", "F₂ and O₂ are taken as no richer than at 1000 K and 1 bar, and all else is at 0 K. With the Fermi level less than 1.22 eV above the valence-band top its energy is below zero, so it would form until it had pushed the Fermi level back.", "The charge 0 is stable by only 0.07 eV, which is within this method's error, so it may not be stable at all. Only the nearest neighbours are listed, so longer bonds may be left out. In such a compound of Bi, HSE06's gap may be too wide as well as too narrow, and the levels' depths err with it. The edges' error also passes into the formation energies of charged states, and of those with a shallow or localised carrier.", "The remaining notes are on the crystal's structure and ground state.", "Without spin–orbit coupling, a wide gap in r²SCAN of an oxide of Bi is typically within about 10% of the measured edge of absorption."], "on_the_method": {"known_error": "Twenty donors' levels were 0.15 eV from measured ones on average, but the seven deeper than 0.1 eV were 0.4 off and the worst 1.4; formation energies were 0.5 eV off for Schottky and Frenkel pairs, nearly all in halides, and a like calculation of neutral oxygen vacancies was 0.8 eV off."}}, "run_times": {"this_property": ["Our DFT code, r²SCAN single point (18 atoms, 24 k-points): 19 s on 4 vCPUs (Intel Xeon Platinum 8259CL).", "Our DFT code, HSE06 single point with band energies (18 atoms, 24 k-points, bands at 3 k-points): 1.8 min on 16 vCPUs (AMD EPYC).", "Our DFT code, r²SCAN single point with band energies (18 atoms, 75 k-points, bands at 4 k-points): 19 s on 4 vCPUs (AMD EPYC).", "Our DFT code, r²SCAN DFPT Γ-point phonons, permittivity and Born charges with their ground state (18 atoms, 48 k-points, further k-points of its own for the field's response): 92 s on 16 vCPUs (AMD EPYC).", "pydefect, finite-size charge corrections, 16 runs: 2 to 3 s each on 4 vCPUs (AMD EPYC), summing to 39 s.", "Its runs, timed or not, include those on the perfect crystal, and any on an element, but not those behind its hull of competing phases."]}}